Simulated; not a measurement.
{"guest": "Sc", "face": "NiAl(100)", "about": "Sc in place of Al, from the face inwards. That bears on whether it gathers at the face of a growing film of NiAl, or is buried in it. The face was cut from the crystal with a = 2.88 Å, with Al outermost.", "method": "Plane-wave PAW DFT in VASP 6.6.1, with its usual datasets at 450 eV. rev-vdW-DF2 made the structures, from the proposals of the learned potential PET-MAD. RPBE, BEEF-vdW and r²SCAN+rVV10 are single points on those, with all lengths scaled to each one's own lattice. The face is an ideal one, in a small cell with no other defect, and energies are electronic unless they say otherwise. The slab is Al40Ni32, 11.5 Å thick with its lowest 24 atoms held, in a cell of 0.66 nm² by 25 Å. Its k-mesh is 3×3 for structures and 4×4 shifted for energies, which are extrapolated from a Gaussian smearing of 0.2 eV, and have a dipole correction. The slab's runs have no spin, and each state was tested for a magnet from one start in rev-vdW-DF2. Against rev-vdW-DF2's, lengths are +1.3% in RPBE, +0.7% in BEEF-vdW, -0.7% in r²SCAN+rVV10. The guest is counted from solid Sc, and the atom that it replaces from solid Al, which needn't be in equilibrium with this compound.", "search": "One Al atom was replaced in each of 3 of its planes. At each site, PET-MAD relaxed 32 starts up to 1.5 Å off the site, and DFT the lowest one or two that stayed within 2.4 Å of it and left the other atoms on theirs. Any structure in which whole planes of the film had slid was set aside, even if lower, since these values are for the unfaulted film. The guest may be lower between the atoms, on top of the face, or where a neighbour has filled the site, none of which is sought here, and nor is any barrier.", "known_errors": ["Our check against measurements, mostly quoted ones, had only lone atoms in pure metals, with no halogen and only two on a lattice site. It added the interstitials' zero-point energies. For the deepest H's energy against the enthalpy of solution in the bulk, in 14 cases (H), rev-vdW-DF2 was off by a mean 0.11 eV (24% of their mean size), and by 21% in the changes between them, which met our mark. The first figure is 42% in RPBE, 52% in BEEF-vdW and 23% in r²SCAN+rVV10. For the face's state against the deepest, beside the enthalpy of segregation, in 15 cases (C, S, Si and H), rev-vdW-DF2 was off by a mean 0.29 eV (23% of their mean size), and by 56% in the changes between them, which missed our mark. The first figure is 25% in RPBE, 25% in BEEF-vdW and 30% in r²SCAN+rVV10. Those on a lattice site were off by 0.70 eV (50%) and 0.75 eV (79%), against measurements that we had marked beforehand as weak.", "In random samples, the differences between a case's states and tops moved by a mean 0.01 eV (1% of their mean size) and at most 0.10 eV, in 174 cases, with two more k-points each way in rev-vdW-DF2. Lone atoms' formation energies then moved by a mean 0.01 eV (1% of their mean size) and at most 0.14 eV, in 171 cases. The Bader charges' grid wasn't tested.", "Our DFT code, a second code with its own datasets, differed on the energies between states and tops by a mean 0.02 eV (1% of their mean size) and at most 0.14 eV, in 122 cases, and in r²SCAN+rVV10 by a mean 0.02 eV (1% of their mean size) and at most 0.15 eV, in 122 cases. It didn't repeat the formation energies.", "On lattice sites, a larger slab moved those differences in rev-vdW-DF2 by a mean 0.11 eV (13% of their mean size) and at most 0.53 eV, in 18 cases, and the formation energies by a mean 0.09 eV (5% of their mean size) and at most 0.59 eV, in 20 cases.", "Between the atoms, a larger slab moved those differences in rev-vdW-DF2 by a mean 0.08 eV (4% of their mean size) and at most 0.37 eV, in 9 cases, and the formation energies by a mean 0.05 eV (4% of their mean size) and at most 0.20 eV, in 9 cases.", "With three times the starts, on the same potential, 1 of 119 states and 1 of 15 tops were new or over 0.05 eV lower."], "sites": [{"site_under_the_outermost_atoms_Å": 0.0, "the_guest_lies": "in the site", "formation_energy_eV": {"rev-vdW-DF2": -0.74, "RPBE": -0.75, "BEEF-vdW": -0.79, "r²SCAN+rVV10": -0.8, "range": "0.06 eV, 8% of their mean size", "signs": "agree"}, "energy_over_that_at_5.7_Å_eV": {"rev-vdW-DF2": -1.25, "RPBE": -1.35, "BEEF-vdW": -1.34, "r²SCAN+rVV10": -1.59, "range": "0.34 eV, 25% of their mean size", "signs": "agree"}, "in_rev-vdW-DF2": {"move_off_the_site_Å": 0.48, "height_over_the_clean_face's_outermost_atoms_Å": 0.48, "nearest_neighbours_Å": {"Ni": [2.7, 2.7, 2.7, 2.71], "Al": [2.98, 2.98, 2.98, 2.98, 3.28]}, "bader_charge_e": 1.32, "largest_move_of_a_film_atom_Å": 0.08, "it_and_its_neighbours_Å": "Sc 0.00 0.00 0.48; Ni 2.01 0.00 -1.33; Ni 0.00 2.01 -1.33; Ni -2.01 0.00 -1.33; Ni 0.00 -2.01 -1.33; Al -2.08 2.08 0.03; Al 2.08 -2.08 0.03; Al -2.08 -2.08 0.03; Al 2.08 2.08 0.03; Al 0.00 0.00 -2.80"}}, {"site_under_the_outermost_atoms_Å": 2.9, "the_guest_lies": "in the site", "formation_energy_eV": {"rev-vdW-DF2": 0.27, "RPBE": 0.36, "BEEF-vdW": 0.32, "r²SCAN+rVV10": 0.53, "range": "0.26 eV, 70% of their mean size", "signs": "agree"}, "energy_over_that_at_5.7_Å_eV": {"rev-vdW-DF2": -0.25, "RPBE": -0.25, "BEEF-vdW": -0.23, "r²SCAN+rVV10": -0.26, "range": "0.03 eV, 12% of their mean size", "signs": "agree"}, "in_rev-vdW-DF2": {"move_off_the_site_Å": 0.05, "height_over_the_clean_face's_outermost_atoms_Å": -2.8, "nearest_neighbours_Å": {"Ni": [2.58, 2.58, 2.58, 2.58, 2.61, 2.61, 2.61, 2.61], "Al": [2.89, 2.9, 2.9, 2.9, 2.9, 2.93]}, "bader_charge_e": 1.34, "largest_move_of_a_film_atom_Å": 0.15, "it_and_its_neighbours_Å": "Sc 0.00 0.00 -2.80; Ni -2.09 0.00 -4.32; Ni 0.00 2.09 -4.32; Ni 0.00 -2.09 -4.32; Ni 2.09 0.00 -4.32; Ni -2.09 0.00 -1.23; Ni 0.00 -2.09 -1.23; Ni 2.09 0.00 -1.23; Ni 0.00 2.09 -1.23; Al 0.00 0.00 0.08; Al 2.05 2.05 -2.81; Al -2.05 -2.05 -2.81; Al -2.05 2.05 -2.81; Al 2.05 -2.05 -2.81; Al 0.00 0.00 -5.73"}}, {"site_under_the_outermost_atoms_Å": 5.7, "the_guest_lies": "in the site", "formation_energy_eV": {"rev-vdW-DF2": 0.51, "RPBE": 0.6, "BEEF-vdW": 0.56, "r²SCAN+rVV10": 0.79, "range": "0.28 eV, 46% of their mean size", "signs": "agree"}, "in_rev-vdW-DF2": {"move_off_the_site_Å": 0.04, "height_over_the_clean_face's_outermost_atoms_Å": -5.68, "nearest_neighbours_Å": {"Ni": [2.56, 2.56, 2.56, 2.56, 2.56, 2.56, 2.56, 2.56], "Al": [2.9, 2.9, 2.9, 2.91, 2.92, 2.92]}, "bader_charge_e": 1.34, "largest_move_of_a_film_atom_Å": 0.11, "it_and_its_neighbours_Å": "Sc 0.00 0.00 -5.68; Ni -2.09 0.00 -7.16; Ni 0.00 -2.09 -7.16; Ni 0.00 2.09 -7.16; Ni 2.09 0.00 -7.16; Ni 2.10 0.00 -4.21; Ni 0.00 2.10 -4.21; Ni 0.00 -2.10 -4.21; Ni -2.10 0.00 -4.21; Al -2.05 2.05 -5.69; Al 2.05 -2.05 -5.69; Al -2.05 -2.05 -5.69; Al 2.05 2.05 -5.69; Al 0.00 0.00 -2.77; Al 0.00 0.00 -8.60"}}], "doubts": ["Some of these results are doubtful; see the notes after them."], "notes_on_the_results": {"doubts": ["The clean slab may be a magnet, as its test with spin gave no usable energy."]}, "run_times": ["rev-vdW-DF2 single points on a crystal at several volumes in VASP, 3 runs (1 to 2 atoms): 364 to 442 s each on 16 vCPUs (AMD EPYC).", "RPBE single points on a crystal at several volumes in VASP, 3 runs (1 to 2 atoms): 19 to 56 s each on 16 vCPUs (AMD EPYC).", "BEEF-vdW single points on a crystal at several volumes in VASP, 3 runs (1 to 2 atoms): 347 to 589 s each on 16 vCPUs (AMD EPYC).", "r²SCAN+rVV10 single points on a crystal at several volumes in VASP, 3 runs (1 to 2 atoms): 86 to 231 s each on 16 vCPUs (AMD EPYC).", "a search with the learned potential PET-MAD, 4 runs (72 atoms): 39 to 53 s each on 16 vCPUs (AMD EPYC, Intel Xeon).", "rev-vdW-DF2 relaxation of a slab in VASP, with the learned potential PET-MAD choosing the steps, 5 runs (72 atoms): 341 to 690 s each on 16 vCPUs (Intel Xeon).", "rev-vdW-DF2 single point on a slab in VASP, with Bader's charges by critic2, 4 runs (72 atoms): 432 to 592 s each on 16 vCPUs (AMD EPYC, Intel Xeon).", "RPBE, BEEF-vdW and r²SCAN+rVV10 single points on a slab in VASP, 4 runs (72 atoms): 2,121 to 2,960 s each on 16 vCPUs (AMD EPYC, Intel Xeon).", "rev-vdW-DF2 test for spin in VASP, 4 runs (72 atoms): 4,817 to 6,732 s each on 16 vCPUs (AMD EPYC)."]}